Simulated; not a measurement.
{"material": "amorphous SiO₂/largely crystalline HfO₂ with an oxide layer of Nd", "family": "dipole layers between amorphous silica and largely crystalline hafnia", "design": {"dopant": "Nd", "codopant": null, "share": 50}, "added_cations_1e14_per_cm2": {"Nd": 7.26}, "method": "Learned potentials made this structure. NEP89 quenched the two films, and PET-MAD relaxed them, and then, with every mass set to 25 u, melted the middle of the stack at 5000 K, held it at 3200 K for 4.5 ps, cooled it to 1400 K in 9 ps and then to 100 K, and relaxed it. r²SCAN in our DFT code at 500 eV (PAW, Γ point, dipole correction) then relaxed it for up to 12 steps, towards 0.12 eV/Å. Atoms tagged 0 stayed where the potentials put them, and those tagged 2 moved as one body. The undoped stacks' and crystalline oxides' values were calculated beforehand in our DFT code, with the same PAW files. A threshold shift is the vacuum step of a blank, which is the same stack with a layer of HfO₂, less this stack's. The learned potential is poor for open 4f shells, so it melted La in place of Nd, and only the DFT relaxation tells the two apart. There Nd is trivalent, with its 4f electrons held in the core, so their levels are left out of the gap.", "check_against_measurements": "This method missed its check: for six elements, differences between mean shifts were 0.32 V off, where 0.25 was allowed and predicting no change gives 0.44. That supports a large change's direction, and not its size. The other quantities are unchecked. No measured shift was compared for Nd.", "limits": "There is no silicon channel, gate metal or fixed charge, and the layer was put at the interface by hand. The potentials have no explicit long-range electrostatics. PET-MAD's energies favour large dipoles more than r²SCAN's do, so it probably exaggerates differences between layers. The slab's free faces can set its gap. The melt's height is fixed by an assumed volume for each oxide, which the added thickness mostly repeats.", "note": "This is one small glass. Its step scatters from glass to glass by 0.6 to 1.2 V, depending on the layer, so only the mean of many is a prediction. A state's shares are as our DFT code divides it among the atoms, and another division would give other shares.", "caution": "Some of these results are doubtful; see the notes after them.", "zero_of_the_shifts": "The blank only adds HfO₂ to HfO₂, which should shift nothing, yet its vacuum step lies 0.26 ± 0.05 V from that of the stack with no layer, for an unknown cause. So the zero of these shifts is unsure by about that much, and those from the blank were mostly more negative than the measured ones.", "threshold_shift_of_all_cells_V": {"mean": -0.508, "standard_error": 0.069, "cells": 127, "mean_from_the_stack_with_no_layer": -0.242}, "r2SCAN": {"vacuum_step_hafnia_less_silica_eV": -1.752, "slab_gap_eV": 3.999, "highest_filled_state_shares": {"O": 0.95, "Si": 0.01, "Hf": 0.04, "Nd": 0.01}, "lowest_empty_state_shares": {"O": 0.39, "Si": 0.0, "Hf": 0.61, "Nd": 0.0}, "threshold_shift_V": 0.072, "largest_force_left_eV_per_angstrom": 0.06, "dopants": {"Nd": {"effective_coordination_number": 5.49, "oxygen_bond_angstrom": 2.386, "share_of_its_oxygens_on_Si": 0.58, "share_of_its_oxygens_on_Hf": 0.48}}, "Si_O_Si_bridges": 40, "oxygens_on_one_Si": 16, "O_O_bonds": 0}, "structure_from_the_learned_potentials": {"cell_angstrom": [10.5, 10.5, 30.0], "elements": "O O Si O O Si O Si Si O O O Si O O O O O O O O O O Si O O O O O Si Si O Si Si O O O O Si O O O O Si Si O Si Si Si O O Si Si O Si O O O Si O O O Si O Si O O Si O O O Si O O Hf O O O Hf O Hf O O O O O O Hf O O Hf O O O O O Hf O Hf O Hf O Hf O Hf Hf O Hf Hf Hf O Hf O O Hf O O Hf O Hf O Hf O O O O O O O O Hf Hf O Hf O O O O Hf O Hf O O O O O Nd O O Nd Nd O O O O O O Nd O Nd Nd Nd O Nd", "tags": "10111001000001111011110001100110010111100010001010000010110100100001101012122121121112211211112112221122221222212121212211221221111211122221121211111111111111111111", "positions_angstrom": [[6.516, 7.006, 11.394], [4.267, 9.809, 9.047], [3.649, 2.143, 13.292], [10.305, 9.845, 16.118], [2.723, 2.909, 12.094], [1.011, 0.326, 7.0], [6.202, 9.382, 7.127], [9.192, 9.905, 12.185], [4.406, 6.244, 7.468], [1.91, 1.123, 5.898], [3.037, 5.492, 7.859], [6.726, 3.792, 5.439], [10.164, 8.204, 6.887], [1.051, 6.914, 10.466], [8.981, 0.934, 11.761], [0.033, 9.239, 11.557], [0.399, 2.331, 10.837], [7.624, 4.59, 7.857], [2.42, 9.129, 10.694], [9.219, 9.736, 13.776], [9.777, 7.454, 15.187], [3.808, 0.552, 13.01], [8.337, 10.475, 8.117], [10.288, 6.881, 9.428], [7.386, 8.302, 9.166], [2.091, 3.854, 9.67], [7.94, 9.09, 11.592], [5.408, 3.419, 7.721], [9.9, 5.67, 8.422], [1.308, 8.242, 11.47], [5.846, 7.229, 12.922], [10.489, 1.35, 7.705], [3.357, 1.663, 6.425], [4.518, 9.92, 13.986], [8.288, 2.269, 6.785], [3.064, 2.554, 14.751], [2.735, 1.21, 10.203], [5.108, 2.844, 13.318], [7.706, 7.814, 10.65], [9.252, 4.658, 5.935], [2.946, 2.609, 7.706], [0.332, 9.541, 6.274], [1.693, 7.595, 12.891], [2.288, 4.052, 8.034], [7.985, 3.82, 6.467], [8.599, 2.178, 9.421], [9.266, 2.323, 10.954], [4.647, 9.438, 7.506], [2.797, 10.227, 9.575], [0.233, 6.815, 6.252], [1.908, 10.267, 8.224], [6.268, 4.406, 8.71], [8.918, 1.454, 8.023], [4.84, 5.424, 6.103], [9.214, 9.008, 15.228], [10.433, 8.205, 8.501], [3.246, 4.631, 17.481], [6.309, 3.871, 10.185], [7.622, 9.087, 7.78], [9.033, 6.892, 10.499], [4.16, 0.255, 6.653], [5.475, 5.844, 8.677], [1.971, 2.546, 10.656], [4.175, 7.852, 7.259], [10.364, 5.351, 6.89], [8.543, 8.26, 6.728], [1.026, 4.237, 7.033], [3.67, 5.852, 16.469], [4.694, 6.074, 12.873], [4.233, 2.712, 5.509], [8.746, 3.56, 11.831], [5.255, 3.833, 6.124], [0.414, 6.149, 18.863], [6.657, 0.806, 24.501], [6.84, 2.52, 20.468], [6.66, 4.305, 24.511], [1.406, 0.803, 24.501], [7.997, 0.934, 20.123], [2.701, 9.546, 24.132], [4.554, 0.794, 17.206], [6.93, 6.04, 20.325], [9.427, 2.553, 22.742], [5.532, 0.833, 20.924], [0.212, 2.737, 18.628], [0.764, 4.221, 14.163], [9.098, 7.805, 24.553], [6.705, 6.052, 22.549], [4.175, 4.31, 19.32], [9.78, 4.481, 16.734], [6.702, 9.555, 22.544], [1.603, 5.913, 20.514], [0.266, 0.812, 20.832], [3.326, 6.424, 19.763], [5.651, 7.791, 20.703], [6.706, 2.562, 22.547], [0.209, 4.315, 20.785], [9.665, 4.536, 18.741], [1.454, 6.049, 22.549], [2.704, 2.549, 24.135], [6.658, 7.806, 24.502], [7.05, 9.588, 20.404], [5.599, 4.396, 20.934], [7.953, 9.552, 24.128], [4.174, 9.548, 22.742], [0.04, 0.803, 23.028], [7.954, 2.551, 24.132], [8.238, 9.188, 18.727], [7.954, 6.052, 24.134], [2.702, 6.047, 24.137], [0.039, 7.802, 23.028], [3.847, 7.799, 24.559], [4.228, 0.874, 19.193], [3.852, 4.298, 24.561], [8.337, 6.279, 18.646], [5.288, 7.8, 23.031], [0.566, 7.79, 20.907], [4.176, 6.05, 22.748], [6.175, 10.105, 16.801], [1.405, 7.799, 24.504], [0.042, 4.303, 23.032], [7.402, 1.174, 16.99], [1.55, 9.735, 20.442], [9.098, 0.8, 24.553], [9.425, 9.553, 22.736], [5.639, 5.892, 18.772], [3.846, 0.794, 24.555], [1.456, 2.559, 22.548], [5.701, 9.794, 18.936], [2.748, 0.88, 20.669], [3.185, 9.353, 19.262], [4.521, 7.874, 18.849], [5.293, 4.302, 23.035], [5.12, 5.418, 15.94], [1.5, 2.511, 20.328], [5.634, 0.196, 14.886], [4.178, 2.552, 22.748], [1.452, 9.55, 22.545], [9.102, 4.3, 24.555], [5.288, 0.8, 23.029], [8.218, 7.746, 20.814], [9.587, 7.804, 19.344], [1.409, 4.302, 24.51], [5.645, 8.121, 17.136], [9.426, 6.052, 22.745], [7.034, 6.711, 13.906], [5.486, 2.685, 18.994], [7.066, 6.612, 16.404], [2.508, 5.82, 15.315], [7.388, 3.938, 14.789], [2.505, 5.387, 13.008], [9.283, 5.102, 14.349], [0.385, 9.337, 18.841], [2.931, 2.514, 18.827], [3.356, 9.278, 14.888], [7.749, 8.962, 15.891], [2.736, 4.172, 20.711], [8.018, 4.101, 19.921], [1.521, 3.498, 16.234], [5.259, 8.72, 13.142], [6.559, 4.317, 12.319], [5.761, 2.709, 15.736], [9.404, 0.626, 18.085], [3.297, 7.245, 17.223], [1.671, 8.242, 15.715]]}, "structure_after_r2SCAN": {"cell_angstrom": [10.5, 10.5, 30.0], "elements": "O O Si O O Si O Si Si O O O Si O O O O O O O O O O Si O O O O O Si Si O Si Si O O O O Si O O O O Si Si O Si Si Si O O Si Si O Si O O O Si O O O Si O Si O O Si O O O Si O O Hf O O O Hf O Hf O O O O O O Hf O O Hf O O O O O Hf O Hf O Hf O Hf O Hf Hf O Hf Hf Hf O Hf O O Hf O O Hf O Hf O Hf O O O O O O O O Hf Hf O Hf O O O O Hf O Hf O O O O O Nd O O Nd Nd O O O O O O Nd O Nd Nd Nd O Nd", "tags": "10111001000001111011110001100110010111100010001010000010110100100001101012122121121112211211112112221122221222212121212211221221111211122221121211111111111111111111", "positions_angstrom": [[6.436, 6.918, 11.178], [4.267, 9.809, 9.047], [3.704, 2.081, 13.103], [10.282, 9.359, 15.937], [2.784, 2.939, 11.984], [1.011, 0.326, 7.0], [6.202, 9.382, 7.127], [9.162, 9.884, 12.061], [4.406, 6.244, 7.468], [1.91, 1.123, 5.898], [3.037, 5.492, 7.859], [6.726, 3.792, 5.439], [10.164, 8.204, 6.887], [1.067, 6.882, 10.456], [8.916, 0.915, 11.689], [-0.018, 9.251, 11.336], [0.37, 2.354, 10.864], [7.624, 4.59, 7.857], [2.431, 9.123, 10.655], [9.362, 9.723, 13.633], [9.76, 7.17, 14.599], [3.818, 0.524, 12.666], [8.337, 10.475, 8.117], [10.288, 6.881, 9.428], [7.386, 8.302, 9.166], [2.046, 3.875, 9.663], [7.891, 9.007, 11.614], [5.408, 3.419, 7.721], [9.9, 5.67, 8.422], [1.277, 8.287, 11.388], [5.607, 7.118, 12.609], [10.489, 1.35, 7.705], [3.357, 1.663, 6.425], [4.452, 9.868, 13.663], [8.288, 2.269, 6.785], [3.166, 2.334, 14.602], [2.69, 1.221, 10.149], [5.183, 2.724, 13.152], [7.683, 7.763, 10.621], [9.252, 4.658, 5.935], [2.946, 2.609, 7.706], [0.332, 9.541, 6.274], [1.642, 7.644, 12.806], [2.288, 4.052, 8.034], [7.985, 3.82, 6.467], [8.599, 2.178, 9.421], [9.229, 2.334, 10.953], [4.647, 9.438, 7.506], [2.803, 10.235, 9.558], [0.233, 6.815, 6.252], [1.908, 10.267, 8.224], [6.268, 4.406, 8.71], [8.918, 1.454, 8.023], [4.84, 5.424, 6.103], [9.225, 8.693, 14.888], [10.433, 8.205, 8.501], [2.956, 4.676, 17.171], [6.327, 3.852, 10.171], [7.622, 9.087, 7.78], [9.042, 6.873, 10.501], [4.16, 0.255, 6.653], [5.475, 5.844, 8.677], [1.934, 2.54, 10.619], [4.175, 7.852, 7.259], [10.364, 5.351, 6.89], [8.543, 8.26, 6.728], [1.026, 4.237, 7.033], [3.53, 5.744, 16.068], [4.487, 5.937, 12.473], [4.233, 2.712, 5.509], [8.714, 3.566, 11.858], [5.255, 3.833, 6.124], [0.46, 6.132, 18.319], [6.761, 0.775, 23.951], [6.909, 2.491, 19.9], [6.764, 4.274, 23.961], [1.509, 0.772, 23.952], [8.07, 0.905, 19.553], [2.805, 9.515, 23.583], [4.716, 0.696, 16.729], [7.004, 6.0, 19.778], [9.531, 2.522, 22.192], [5.615, 0.82, 20.367], [0.303, 2.652, 18.074], [0.826, 4.019, 13.717], [9.202, 7.774, 24.004], [6.809, 6.021, 22.0], [4.234, 4.258, 18.784], [9.855, 4.371, 16.254], [6.806, 9.524, 21.994], [1.673, 5.887, 19.956], [0.35, 0.802, 20.319], [3.416, 6.412, 19.309], [5.742, 7.742, 20.177], [6.81, 2.531, 21.998], [0.294, 4.274, 20.223], [9.742, 4.493, 18.235], [1.557, 6.018, 22.0], [2.808, 2.518, 23.585], [6.761, 7.776, 23.953], [7.137, 9.535, 19.857], [5.673, 4.339, 20.391], [8.057, 9.521, 23.578], [4.277, 9.517, 22.192], [0.143, 0.772, 22.478], [8.058, 2.52, 23.582], [8.259, 9.149, 18.171], [8.058, 6.021, 23.585], [2.806, 6.016, 23.587], [0.143, 7.771, 22.479], [3.951, 7.768, 24.01], [4.309, 0.788, 18.67], [3.956, 4.267, 24.012], [8.383, 6.219, 18.097], [5.392, 7.769, 22.482], [0.639, 7.745, 20.363], [4.28, 6.019, 22.199], [6.32, 9.899, 16.324], [1.509, 7.768, 23.955], [0.146, 4.272, 22.482], [7.539, 1.007, 16.455], [1.629, 9.707, 19.926], [9.202, 0.769, 24.003], [9.529, 9.522, 22.186], [5.695, 5.828, 18.25], [3.95, 0.763, 24.005], [1.56, 2.528, 21.998], [5.758, 9.688, 18.435], [2.83, 0.848, 20.155], [3.244, 9.336, 18.733], [4.551, 7.827, 18.327], [5.397, 4.271, 22.486], [4.957, 5.126, 15.67], [1.597, 2.463, 19.78], [5.717, 0.025, 14.455], [4.282, 2.521, 22.198], [1.556, 9.519, 21.996], [9.205, 4.27, 24.005], [5.391, 0.769, 22.48], [8.314, 7.71, 20.26], [9.651, 7.784, 18.767], [1.513, 4.271, 23.96], [5.596, 7.991, 16.618], [9.53, 6.021, 22.196], [6.728, 6.54, 13.627], [5.608, 2.686, 18.37], [6.935, 6.304, 15.968], [2.445, 5.716, 14.852], [7.358, 4.008, 14.676], [2.299, 5.374, 12.538], [9.343, 4.885, 14.013], [0.403, 9.371, 18.416], [3.06, 2.445, 18.297], [3.285, 9.393, 14.636], [7.734, 8.606, 15.443], [2.811, 4.131, 20.174], [8.099, 4.06, 19.402], [1.544, 3.397, 15.812], [5.005, 8.594, 12.783], [6.467, 4.332, 12.309], [5.778, 2.489, 15.488], [9.474, 0.572, 17.628], [3.25, 7.195, 16.738], [1.672, 8.083, 15.209]]}, "notes_on_the_results": {"known_limit": "Where our DFT code holds a lanthanide's 4f shell in the core, it uses pslibrary's PAW files with an added f projector. That projector was set by agreement with VASP, so a repeat in VASP isn't wholly independent. "}, "run_times": ["melt and quench of 2 cells with the learned potential PET-MAD, 64 runs (164 atoms): 2,869 to 5,592 s each on 4 vCPUs (AMD EPYC, Intel Xeon).", "r²SCAN relaxation in our DFT code, 127 runs (164 atoms): 146 to 1,504 s each on 16 vCPUs (AMD EPYC, Intel Xeon).", "HSE06 single point in our DFT code, 4 runs (164 atoms): 504 to 680 s each on 16 vCPUs (AMD EPYC, Intel Xeon)."]}